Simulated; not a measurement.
{"formula": "MnPtSe4", "space_group": "P2/m", "property": "magnetic ground state among collinear orders", "method": {"name": "r²SCAN+rVV10", "program": "dft", "known_error": "On metals of V to Ni other than oxides and halides in our tests, it told rightly whether a magnet has a net moment or is an antiferromagnet in 82 of 96, made strong magnets' net moments 14% too large on average, and gave moments to 13 of 22 that have no magnetic order. Its competing phases and elements may have used any of our builds. Put on one zero, their energies agreed within 0.13 meV per atom in nine of ten, but about one magnetic run in fifty ended in another state."}, "notes": ["The moments are spins alone, and a site's is that within a sphere whose radius is about 0.4 of its atom's shortest bond.", "A label such as Se1 counts that element's sites, in the structure's order.", "The values with spin–orbit coupling rest on a further run, with no atom moved and the spins started along c. All the others leave it out.", "Plain r²SCAN's moments in the antiferromagnetic metals that we tested were about right where the measured ones are large, but 1 to 2 μB too high where those are about 2 μB or less. Plain r²SCAN also gives moments, small or large, to many metals that have no magnetic order."], "caution": "Some of these results are doubtful; see the notes after them.", "structure": {"cell": {"a": 5.647, "b": 3.643, "c": 6.276, "beta": 90.01}, "sites": [["Mn", "1a", 0, 0, 0], ["Pt", "1f", 0, 0.5, 0.5], ["Se", "2m", 0.2408, 0, 0.6683], ["Se", "2n", 0.2417, 0.5, 0.1632]], "relaxed_in": "r²SCAN+rVV10", "starting_structure": "a calculated one from the Alexandria database"}, "values": {"magnetic_order": "antiferromagnetic", "kind_of_order_is_decided_in_this_method": true, "net_moment_μB_per_formula_unit": 0.0, "site_moments_μB": {"Mn": [3.27, -3.27], "Se1": [0.09, -0.09], "Se2": [0.13, -0.13]}, "with_spin_orbit": {"sizes_of_spin_moments_μB": {"Mn": 3.27}}, "without_it_on_the_same_k_points": {"sizes_of_spin_moments_μB": {"Mn": 3.27}}, "list_of_orders": [{"order": "spins opposed in none of the Mn–Mn pairs at 3.66 Å, all at 5.50 Å and all at 6.31 Å", "energy_meV_per_magnetic_atom": -0.8}, {"order": "parallel spins", "energy_meV_per_magnetic_atom": 0}, {"order": "the ground state's order (spins opposed in none of the Mn–Mn pairs at 3.66 Å, none at 5.50 Å and all at 6.31 Å)", "energy_meV_per_magnetic_atom": 2.3}, {"order": "spins opposed in none of the Mn–Mn pairs at 3.66 Å, all at 5.50 Å and none at 6.31 Å", "energy_meV_per_magnetic_atom": 15.4}, {"order": "spins opposed in all of the Mn–Mn pairs at 3.66 Å, none at 5.50 Å and none at 6.31 Å", "energy_meV_per_magnetic_atom": 22}]}, "ground_state": {"method": "r²SCAN+rVV10", "program": "dft", "energy_above_hull_meV_per_atom": 27}, "notes_on_the_results": {"notes": ["By their coarse meshes of k-points, the list's energies can be several meV off.", "Spins are parallel out to 5.65 Å, and opposed in all of the Mn–Mn pairs at 6.28 Å and in none at 6.72 Å. The spins form alternating (001) layers, 6.3 Å apart.", "This is the lowest state found from 14 collinear starts. The list's distances and energies, per Mn, are from rougher runs with fewer k-points, on the structure relaxed from parallel spins. With the two compared states relaxed and with the full k-points, this state lies 5.0 meV per Mn below parallel spins. The order that is lowest in the list ends 0.3 meV per Mn above this one. The list leaves out further states, from +18.3 up.", "The ground state's bands, in r²SCAN+rVV10, touch or overlap only slightly, and that functional can close a real gap."]}}